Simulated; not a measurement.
{"formula": "C22H14BrN3", "space_group": "Cc", "property": "relaxed structure and formation energy", "method": {"name": "r²SCAN+rVV10", "program": "dft", "known_error": "On molecular and organic crystals with hydrogen in our tests, none with a Hubbard U, it put 14 formation energies 0.1 eV per atom below their measured enthalpies, and made volumes 5% too small, on average. Its competing phases and elements may have used any of our builds. Put on one zero, their energies agreed within 0.13 meV per atom in nine of ten, but about one magnetic run in fifty ended in another state."}, "notes": ["The hull is built from a list of measured and predicted phases of these elements, in the same method. Most of those were relaxed by a learned potential and then loosely by DFT, which in a few left the potential's cell as it was.", "The formation energy leaves out zero-point energy, which matters with so much hydrogen, and in our tests those of compounds rich in N–H bonds lay 0.06 to 0.19 eV per atom below their measured enthalpies.", "The cohesive energy is relative to free atoms, and not to free molecules.", "An organic compound can lie far above the hull and still keep, since its bonds change only over high barriers.", "The groups are judged by their atoms' distances, and leave out bonds to metals.", "A label such as C1 counts that element's sites, in the structure's order.", "The formation energy is relative to graphite, H₂ molecules, N₂ molecules and solid Br₂.", "Our list of phases has no other structure of this formula, so none was compared.", "In a crystal of molecules, the gap in r²SCAN+rVV10 was typically 35 to 45% narrower than by G₀W₀ in our tests."], "values": {"formation_energy_eV_per_atom": 0.053, "energy_above_hull_meV_per_atom": 248, "cohesive_energy_eV_per_atom": 5.4, "band_gap_eV": 2.48, "gap_is_direct": false, "least_direct_gap_eV": 2.49, "density_g_per_cm3": 1.59, "volume_Å3_per_atom": 10.42, "magnetic_order": "none", "covalent_groups_of_non_metals_per_formula_unit": {"C22H14BrN3": 1}, "dimensions_of_bonding": 0, "is_polar": true, "nearest_neighbours_Å": {"H–N": 1.01, "C–H": 1.08, "C–N": 1.16, "C–C": 1.39, "C–Br": 1.9}, "neighbours": {"C1, C2, C8, C11, C13, C17, C18 and C22": "3 C at 1.39 to 1.51 Å", "C3, C4, C5, C6, C9, C10, C14 and C19": "1 H at 1.08 to 1.09 Å and 2 C at 1.39 to 1.40 Å (C–C–C 118 to 121°)", "C7 and C12": "1 N at 1.16 Å and 1 C at 1.41 to 1.42 Å (N–C–C 173 to 177°)", "C15 and C20": "2 H at 1.09 to 1.10 Å (107° apart) and 2 C at 1.50 to 1.52 Å (C–C–C 109 to 111°)", "C16": "2 C at 1.39 Å (122° apart) and 1 Br at 1.90 Å", "C21": "1 N at 1.35 Å and 2 C at 1.42 Å", "H1, H2, H3, H4, H5, H6, H7, H9, H10, H11, H12 and H14": "1 C at 1.08 to 1.10 Å", "H8": "1 N at 1.01 Å, facing 1 N at 2.28 Å (N–H···N 148°)", "H13": "1 N at 1.01 Å, facing 1 N at 2.12 Å (N–H···N 153°)", "N1 and N2": "1 C at 1.16 Å", "N3": "2 H at 1.01 Å (115° apart) and 1 C at 1.35 Å", "Br": "1 C at 1.90 Å"}, "lowest_mixture_of_other_formulas": [{"formula": "C", "share_of_atoms": 0.525}, {"formula": "NH3", "space_group": "P2_13", "share_of_atoms": 0.2, "formation_energy_eV_per_atom": -0.365, "structure_is_from": "the Materials Project"}, {"formula": "NH4Br", "space_group": "P-43m", "share_of_atoms": 0.15, "formation_energy_eV_per_atom": -0.6, "structure_is_from": "the Materials Project"}, {"formula": "CH4", "space_group": "I-43m", "share_of_atoms": 0.125, "formation_energy_eV_per_atom": -0.258, "structure_is_from": "the Materials Project"}], "energy_above_that_mixture_meV_per_atom": 248}, "structure": {"cell": {"a": 13.054, "b": 16.167, "c": 9.655, "beta": 125.07}, "sites": [["C", "4a", 0, 0.0074, 0], ["C", "4a", -0.0013, 0.0787, 0.5198], ["C", "4a", 0.0254, 0.3747, 0.7669], ["C", "4a", 0.0454, 0.4587, 0.7609], ["C", "4a", 0.0786, 0.1102, 0.2309], ["C", "4a", 0.0991, 0.3323, 0.919], ["C", "4a", 0.0978, 0.1185, 0.6678], ["C", "4a", 0.1043, 0.054, 0.1447], ["C", "4a", 0.1361, 0.4999, 0.4069], ["C", "4a", 0.1744, 0.1493, 0.3768], ["C", "4a", 0.1901, 0.3731, 0.0667], ["C", "4a", 0.1986, 0.3614, 0.6306], ["C", "4a", 0.2081, 0.459, 0.063], ["C", "4a", 0.2286, 0.0379, 0.2061], ["C", "4a", 0.2723, 0.327, 0.2295], ["C", "4a", 0.2971, 0.1309, 0.4365], ["C", "4a", 0.299, 0.4131, 0.7472], ["C", "4a", 0.3036, 0.4989, 0.7216], ["C", "4a", 0.3256, 0.0759, 0.353], ["C", "4a", 0.4041, 0.3621, 0.3246], ["C", "4a", 0.3959, 0.3724, 0.8969], ["C", "4a", 0.4031, 0.4537, 0.3525], ["H", "4a", -0.0178, 0.1224, 0.1848], ["H", "4a", 0.0879, 0.2662, 0.9239], ["H", "4a", 0.152, 0.4352, 0.397], ["H", "4a", 0.1541, 0.193, 0.4429], ["H", "4a", 0.2503, -0.0051, 0.1402], ["H", "4a", 0.236, 0.3324, 0.3076], ["H", "4a", 0.272, 0.2611, 0.2039], ["H", "4a", 0.3156, 0.2568, 0.8382], ["H", "4a", 0.4218, 0.063, 0.4008], ["H", "4a", 0.4414, 0.3511, 0.2493], ["H", "4a", 0.4658, 0.33, 0.4443], ["H", "4a", 0.4531, 0.1574, 0.1531], ["H", "4a", 0.471, 0.2599, 0.0013], ["H", "4a", 0.4909, -0.0082, 0.642], ["N", "4a", 0.1223, 0.3126, 0.5464], ["N", "4a", 0.1774, 0.1546, 0.7846], ["N", "4a", 0.3899, 0.2915, 0.9251], ["Br", "4a", 0.429, 0.1812, 0.6403]], "relaxed_in": "r²SCAN+rVV10", "before_relaxation": {"source": "a measured one from the Crystallography Open Database", "space_group": "Cc", "cell": {"a": 13.768, "b": 16.256, "c": 9.794, "beta": 127.55}, "sites": [["C", "4a", 0, 0.006, 0], ["C", "4a", 0.0005, 0.0789, 0.5278], ["C", "4a", 0.0224, 0.3898, 0.7404], ["C", "4a", 0.0437, 0.4732, 0.7417], ["C", "4a", 0.0859, 0.1011, 0.247], ["C", "4a", 0.0953, 0.345, 0.8918], ["C", "4a", 0.1028, 0.1156, 0.6842], ["C", "4a", 0.1038, 0.0553, 0.1442], ["C", "4a", 0.1356, 0.4883, 0.3955], ["C", "4a", 0.1811, 0.1436, 0.3895], ["C", "4a", 0.1875, 0.3824, 0.0465], ["C", "4a", 0.202, 0.3548, 0.6344], ["C", "4a", 0.2065, 0.4679, 0.0499], ["C", "4a", 0.2197, 0.0529, 0.185], ["C", "4a", 0.2691, 0.3335, 0.2096], ["C", "4a", 0.2961, 0.1397, 0.4281], ["C", "4a", 0.3023, 0.4088, 0.7507], ["C", "4a", 0.3038, 0.4928, 0.7167], ["C", "4a", 0.3168, 0.095, 0.3288], ["C", "4a", 0.3996, 0.3669, 0.3122], ["C", "4a", 0.4, 0.371, 0.9065], ["C", "4a", 0.4018, 0.4577, 0.3475], ["H", "4a", 0.0066, 0.1033, 0.2187], ["H", "4a", 0.082, 0.2875, 0.8898], ["H", "4a", 0.1502, 0.4313, 0.3953], ["H", "4a", 0.1681, 0.1747, 0.4592], ["H", "4a", 0.2329, 0.0224, 0.1148], ["H", "4a", 0.2391, 0.3377, 0.279], ["H", "4a", 0.2678, 0.2748, 0.1815], ["H", "4a", 0.3312, 0.262, 0.8652], ["H", "4a", 0.3964, 0.0929, 0.358], ["H", "4a", 0.4318, 0.3581, 0.2465], ["H", "4a", 0.4529, 0.3368, 0.4226], ["H", "4a", 0.4582, 0.1365, 0.1365], ["H", "4a", 0.4682, 0.261, 0.0082], ["H", "4a", 0.4958, 0.004, 0.6379], ["N", "4a", 0.1278, 0.3057, 0.5541], ["N", "4a", 0.1846, 0.1478, 0.8061], ["N", "4a", 0.3962, 0.2909, 0.9429], ["Br", "4a", 0.4281, 0.1963, 0.6253]]}}, "measured": ["Measured at 100 K: a = 13.768 Å, b = 16.256 Å, c = 9.794 Å and β = 127.55° (Asiri et al., Acta Crystallographica E, 2011; COD 2231832). The relaxed volume is 4.0% smaller. In the measured cell, the relaxed fractional coordinates put the farthest atom 0.58 Å from its measured place."], "notes_on_the_results": {"notes": ["DFT reaches this structure both by itself and after a learned potential has taken the relaxation's first steps. No distortion of lower symmetry was looked for, except any that an order of spins or orbitals brings, so the crystal may be unstable against one.", "The strongest bonds, judged by their lengths, form separate C₂₂H₁₄N₃Br groups, and the shortest contact between those is H–N at 2.12 Å. Between atoms other than H it is N–N at 3.05 Å.", "No moments survive from a start with parallel spins.", "The band gap is indirect, from the zone-boundary point k = (0, 1, 0) to a point near k = (0.4, 0, −0.67). At their nearest, the two edges' k-points lie 0.30 Å⁻¹ apart. The least direct gap lies at the zone-boundary point k = (0, 1, 0). Here k is in the reciprocal axes of the conventional cell."]}, "run_times": {"relaxation_and_ground_state": ["The learned potential PET-MAD, first guess at the structure, which DFT may not use (80 atoms): 63 s on 4 vCPUs (AMD EPYC).", "r²SCAN+rVV10 single point, 2 runs (80 atoms, 12 k-points, spin-polarised): 9 to 27 s each on 16 vCPUs.", "r²SCAN+rVV10 relaxation, 4 runs (80 atoms): from 8 s (12 k-points, 2 steps) to 1.8 min (12 k-points, 15 steps) on 16 vCPUs, summing to 3.4 min.", "r²SCAN+rVV10 single point with band energies, 3 runs (80 atoms, 12 k-points): from 10 s (bands at 11 k-points) to 57 s (bands at 61 k-points) on 16 vCPUs, summing to 81 s.", "Together these used 90 vCPU-minutes."]}}